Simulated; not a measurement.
{"material": "PdAl₂ with Ag on 3 of 7 Pd sites and Sb on 4 of 14 Al sites", "family": "alloyed compounds of solder joints and wire bonds", "design": {"compound": "PdAl2", "pad_additive": "Ag", "pad_percent": 40, "solder_additive": "Sb", "solder_percent": 30}, "formula": "Pd4Ag3Al10Sb4", "started_from": "a structure of the plain compound from a list of calculated crystals, which a learned potential may have relaxed", "space_group_of_that_start": "Fm-3m", "method": "r²SCAN, at 0 K, with the cell and atoms relaxed and without spin–orbit coupling", "check_against_measurements": {"summary": "For plain compounds the change of volume passed its check against diffraction, where differences between two missed by 1.6 percentage points (root mean square, 106 crystals), or 2.1 for those of Fe and Co (19). So did an additive's effect on it in alloys without Fe or Co, missing by 0.8 in 10 series. The heat was compared with calorimetry on 52 crystals, and on 11 additions, whose effects it missed by 3.7 kJ for each mole of atoms, against a bar of 2.5, and the energy above rivals is unchecked.", "properties": {"change of volume": {"bar": "missed, with an error in an additive's effect of 1.01 percentage points in alloys with Fe or Co, the only ones that missed, against a bar of 1 and 1.7 for predicting no change", "least_change_taken_as_resolved": "2.2 percentage points"}, "heat of reaction": {"bar": "missed, with an error in a change of 11 kJ for each mole of atoms, against a bar of 8 and 27 for predicting no change", "least_change_taken_as_resolved": "11.1 kJ/mol of atoms"}}}, "warnings": "The compound is in the lowest of the ordered structures that were tried, which isn't always the one that is known, and it may form only when hot or under pressure. Most measured compounds of Cu, Ni, Fe and Co give out more heat than is calculated, so a positive heat needn't mean that one doesn't form. The rivals are the elements and a list of binary compounds, calculated in the same way, with no solid solutions or ternary compounds. Phonons aren't tested.", "volume_change_on_forming_from_the_solid_elements_percent": 4.03, "heat_of_formation_kJ_per_mole_of_atoms": -26.66, "energy_above_its_rivals_kJ_per_mole_of_atoms": 20.5, "rivals_lowest_mixture_by_shares_of_the_atoms": {"Ag": 0.143, "Pd2Al3": 0.476, "SbAl": 0.381}, "largest_move_of_an_atom_on_relaxing_angstrom": 0.44, "largest_strain_of_the_cells_shape_percent": 2.2, "passes_the_test_of_stability": false, "test_of_stability": "On relaxing, no atom moves by over 0.6 Å and the cell's shape strains by at most 12%. The crystal also lies at most 5 kJ for each mole of atoms above its rivals, or, if the compound without additives already lies above its own rivals, at most 5 kJ more than that.", "volume_cubic_angstrom_per_atom": 19.67, "density_g_per_cm3": 6.055, "structure_before_relaxing": {"cell_angstrom": [[7.5569, 0.0, 0.0], [-1.2595, 7.4512, 0.0], [-1.2595, -1.4902, 7.3007]], "symbols": ["Al", "Al", "Ag", "Al", "Al", "Ag", "Al", "Al", "Pd", "Sb", "Al", "Pd", "Sb", "Al", "Pd", "Sb", "Al", "Pd", "Sb", "Al", "Ag"], "fractional_positions": [[0.32143, 0.03571, 0.89286], [0.96429, 0.10714, 0.67857], [0.0, 0.0, 0.0], [0.46429, 0.60714, 0.17857], [0.10714, 0.67857, 0.96429], [0.14286, 0.57143, 0.28571], [0.60714, 0.17857, 0.46429], [0.25, 0.25, 0.25], [0.28571, 0.14286, 0.57143], [0.89286, 0.32143, 0.03571], [0.53571, 0.39286, 0.82143], [0.57143, 0.28571, 0.14286], [0.75, 0.75, 0.75], [0.39286, 0.82143, 0.53571], [0.42857, 0.71429, 0.85714], [0.03571, 0.89286, 0.32143], [0.67857, 0.96429, 0.10714], [0.71429, 0.85714, 0.42857], [0.17857, 0.46429, 0.60714], [0.82143, 0.53571, 0.39286], [0.85714, 0.42857, 0.71429]]}, "structure_after_relaxing": {"cell_angstrom": [[7.7295, -0.0477, 0.0022], [-1.3353, 7.3526, -0.004], [-1.2767, -1.4646, 7.2766]], "symbols": ["Al", "Al", "Ag", "Al", "Al", "Ag", "Al", "Al", "Pd", "Sb", "Al", "Pd", "Sb", "Al", "Pd", "Sb", "Al", "Pd", "Sb", "Al", "Ag"], "fractional_positions": [[0.33318, 0.03746, 0.88463], [0.97033, 0.1007, 0.66597], [0.02602, 0.00105, -0.00609], [0.47096, 0.60654, 0.17299], [0.14459, 0.6895, 0.96938], [0.16226, 0.57009, 0.28058], [0.59703, 0.17632, 0.462], [0.27997, 0.24742, 0.2539], [0.29507, 0.13944, 0.57344], [0.88467, 0.31274, 0.04093], [0.51783, 0.38397, 0.82576], [0.56273, 0.28828, 0.14273], [0.74582, 0.75201, 0.75122], [0.40889, 0.84044, 0.54228], [0.43403, 0.72098, 0.86317], [0.02707, 0.88788, 0.32502], [0.6266, 0.96535, 0.12406], [0.70072, 0.86387, 0.42368], [0.1827, 0.46365, 0.61049], [0.78155, 0.53534, 0.38833], [0.84805, 0.41708, 0.70554]]}, "additives_sites": "One ordered arrangement, the lowest that the learned potential PET-MAD found on relaxing candidates. It also gave the starting volume.", "run_times": ["search of arrangements with the learned potential PET-MAD (21 atoms): 88 s on 16 vCPUs (AMD EPYC).", "r²SCAN relaxation of the cell (21 atoms): 343 s on 16 vCPUs (Intel Xeon).", "r²SCAN relaxation of the cell (21 atoms): 572 s on 60 vCPUs (Intel Xeon).", "r²SCAN bands in the DFT code (21 atoms): 49 s on 60 vCPUs (AMD EPYC)."]}